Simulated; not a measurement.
{"formula": "Cd4Te3S", "space_group": "Pmm2", "property": "Pockels effect", "method": {"name": "r²SCAN perturbation theory for χ⁽²⁾, the Raman tensors and the Born charges, and r²SCAN+rVV10 finite displacements for the vibrations at Γ, in a clamped cell at 0 K and at low optical frequency", "program": "The DFT code, with our own scripts for combining those by Veithen, Gonze and Ghosez's formula", "known_error": "In our tests on three crystals whose gaps in r²SCAN are under 1.5 eV, CdSe's r was 0.9 times the measured one, GaAs's 1.4 times, and CuCl's had the wrong sign."}, "notes": ["r is in Voigt's notation, with x, y and z along a, b and c. Symmetry gives the entries that aren't listed, and all change sign in the inverted crystal.", "Each largest value is over all polarisations of the light and directions of the field. The field's sense, which isn't given, is the one that makes r positive, and its parts' signs follow that.", "A field E changes the refractive index n by −n³rE/2.", "A direction in square brackets is a lattice vector's.", "The values leave out spin–orbit coupling.", "The remaining notes are on the crystal's structure and ground state.", "Without spin–orbit coupling, a narrow gap in r²SCAN+rVV10 of a compound of Sb, Te, Hg or Tl can be too wide as well as too narrow.", "With spin–orbit coupling a gap in r²SCAN+rVV10 is usually too narrow, so it needn't be nearer the real one than the gap without."], "caution": "The crystal's structure or ground state is in some doubt; see the notes after the results.", "structure": {"cell": {"a": 4.493, "b": 9.017, "c": 6.305}, "sites": [["Cd", "1a", 0, 0, 0], ["Cd", "1b", 0, 0.5, 0.0561], ["Cd", "2h", 0.5, 0.2697, 0.4989], ["Te", "1c", 0.5, 0, 0.2673], ["Te", "2g", 0, 0.2628, 0.7653], ["S", "1d", 0.5, 0.5, 0.2623]], "relaxed_in": "r²SCAN+rVV10", "starting_structure": "a calculated one, made by putting other elements into a structure from the Materials Project or the Crystallography Open Database and relaxing it with the learned potential PET-OMat"}, "values": {"largest_r_pm_per_V": 5.61, "largest_n3r_pm_per_V": 107, "largest_n3r_over_the_permittivity_along_the_field_pm_per_V": 10.2, "of_the_largest_r": {"light_polarised": "along [011]", "field": "at θ = 56° from z and φ = 90° from x", "electrons_part_pm_per_V": 4.79, "ions_part_pm_per_V": 0.8, "clamped_permittivity_along_the_field": 10.5, "vibrations_that_give_most": [{"frequency_cm-1": 259, "part_pm_per_V": 0.22, "kinetic_energy": "88% on S and 11% on Cd"}, {"frequency_cm-1": 143, "part_pm_per_V": 0.14, "kinetic_energy": "53% on Te and 46% on Cd"}, {"frequency_cm-1": 55, "part_pm_per_V": 0.13, "kinetic_energy": "67% on Cd and 31% on Te"}]}, "r_pm_per_V": {"r42": 4.95, "r23": 4.6, "r51": -4.46, "r13": -4.45, "r33": 0.1}, "electrons_parts_pm_per_V": {"r42": 4.15, "r23": 4.09, "r51": -3.71, "r13": -3.68, "r33": 0.14}, "ions_parts_pm_per_V": {"r42": 0.8, "r23": 0.5, "r51": -0.75, "r13": -0.77, "r33": -0.05}, "refractive_indices_for_light_polarised": {"along a": 2.676, "along b": 2.681, "along c": 2.662}}, "ground_state": {"method": "r²SCAN+rVV10", "program": "dft", "energy_above_hull_meV_per_atom": 21, "magnetic_order": "none"}, "notes_on_the_results": {"notes": ["The electrons' response keeps r²SCAN's own gap, which is about 1.0 eV on its k-mesh, though a mesh can miss the band edges. The cell is clamped, as above its acoustic resonances, so the part that a piezoelectric strain adds is left out.", "The product n³r is largest for about the same light and field as r.", "The ratio of n³r to the clamped permittivity along the field is largest for about the same light and field as r.", "The remaining notes are on the crystal's structure and ground state.", "Another structure of this formula, one from Alexandria in space group Pmn2_1, lies 7 meV per atom below the crystal."]}, "run_times": {"this_property": ["r²SCAN DFPT Raman tensors and χ⁽²⁾ with their ground state (8 atoms, 60 k-points, 385-point k-mesh for the density and further k-points of its own for the field's response): 7.6 min on 16 vCPUs (AMD EPYC).", "r²SCAN+rVV10 finite-difference Γ-point phonons with their ground state (8 atoms, 96 k-points): 55 s on 16 vCPUs (AMD EPYC).", "r²SCAN DFPT permittivity and Born charges with their ground state (8 atoms, 96 k-points, 350-point k-mesh for the density and further k-points of its own for the field's response): 3.5 min on 4 vCPUs (AMD EPYC 9R45).", "Together these used 2.5 vCPU-hours."]}}